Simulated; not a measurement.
{"film": "amorphous In–Ga–Zn oxide (In:Ga:Zn = 1:4:1)", "defect": "one added H", "method": "Plane-wave PAW DFT in VASP 6.6.1, with the potentials In_d, Ga_d_GW, Zn, O and H, at 450 eV, in a periodic amorphous cell of about 72 metal atoms, made self-consistent at the one k-point (¼, ¼, ¼). Each run begins with a rough one in PBEsol, which in a charged cell gives a BRMIX warning, as it starts from neutral atoms. Every run is a single point at a structure that r²SCAN relaxed in our DFT code, in a cell that a learned potential had quenched. A defect's structure is a minimum from a search about one site. It needn't be the lowest there, nor its charge the stable one. The cell has one defect for about 100 O, and a uniform background cancels any charge. Its O are matched to the perfect film's by the least movement, which also names any vacant site, and a distance from the defect is from the nearest of that site and its H. r²SCAN and LAK are meta-GGAs, and HSE06 is a screened hybrid. A shift is a core electron's binding energy, as XPS sees it, less its element's mean in the perfect cell. An initial-state shift has no hole, and is that of the depth of r²SCAN's 1s level, for the metals too. A shift with the hole comes from the cost in total energy of taking an electron from one atom's O 1s, In 3d, Ga 2p or Zn 2p shell and out of the cell, while the valence electrons relax, without spin, and the atoms and the other core electrons are held. That cost less the 1s level's depth is set against its mean over eight O, or two atoms of that metal, drawn at random from the perfect cell, and the difference is added to the initial-state shift. A defect's cell is aligned with the perfect one on the levels of the half of the atoms that lie furthest from the defect. The atoms described are any hydroxyl's O, the nearest metal to any H on metal and, where electrons are trapped, the nearby metal or pair of metals whose spheres gain most s electrons in r²SCAN. Beside an H, those must also match the metals that hold the electrons in our DFT code. If that leaves no O or no metal, the most changed one is added, which is that within 4 Å whose 1s level the defect moves most, up or down. In, Ga and Zn count as bonded to O within 2.65, 2.35 and 2.5 Å, and to H within 2.45, 2.2 and 2.25, and H to O within 1.3.", "film's_making": "The film is modelled by 8 cubic, periodic and stoichiometric cells of 174 atoms, with no surface and no hydrogen of their own. A learned potential cooled each from a melt, at 10 K/ps from 1,900 to 700 K, at no pressure. r²SCAN relaxed the cells to zero pressure, though a cube keeps a shear stress of about 1 GPa, and aged them: it put a vacancy (neutral, and +2) or a proton at each O, or a hydride beside each metal atom, relaxed, undid that and relaxed again, and kept any form that was over 0.04 eV lower with no O–O or metal–metal bond. A wider search can still find lower ones. A sputtered or ALD film isn't made so, and its structure may differ.", "known_errors": "An initial-state shift can have the wrong sign beside a defect: in our first 450 or so defects, r²SCAN's hole added 0.4 to 1.0 eV at a hydroxyl, and took 0.3 to 1.0 eV from a metal with trapped electrons, 0.2 ± 0.1 from a hydride's metal and 0.1 ± 0.2 from an O beside a vacancy. Beside a charged defect that was alone, with no free carriers, the shifts would be roughly 0.2 eV higher for each positive charge and lower for each negative one, which can be 100% of them, and that isn't added. The few drawn atoms leave the zero of the shifts with a hole unsure by about 0.04 eV, or 8% of a shift of 0.5 eV. In five defects' cells, a cutoff of 600 eV or four k-points moved r²SCAN's shifts by at most 0.01 eV, or 2% of their mean size. Between gases, such shifts were within about 5% of those of PySCF with all electrons, though each metal had only two or three gases. No larger cell was tried, and no second code has repeated a film.", "lab_check": "Against hydroxyls' measured O 1s shifts in eight crystalline hydroxides and oxyhydroxides, r²SCAN's were 14% (0.16 eV) off on average, mostly too small, which passes our bar of 25%. LAK's and HSE06's were 12% off. In amorphous InGaZnO₄, ZnGa₂O₄ and ZnAl₂O₄, seven separations of O 1s from a metal's line, less the same in that metal's own oxide, were 92% (0.23 eV) off in r²SCAN, which misses that bar, though the sources themselves scatter by 0.1 to 0.3 eV. The shifts of metal–metal bonds in GaSe and InSe had the right sign and were 33% too small, but are too few for a test. No shift at a vacancy or a hydride was checked.", "series": "XPS shifts: added H atoms in amorphous In–Ga–Zn oxide (In:Ga:Zn = 1:4:1)", "cell": {"name": "cell 7, site 89", "atoms_with_no_defect": "In12 Ga48 Zn12 O102", "side_Å": 12.89, "film's_density_g/cm³": 5.53}, "charge": "−1", "hydrogen_is": "a hydroxyl", "atoms_within_4_Å_of_the_defect_or_described_below,_by_their_numbers_in_this_cell,_xyz_in_Å": "H 174: 0.00 0.00 0.00; O 143: 0.45 -0.50 0.76; O 113: -0.47 0.19 -1.46; Ga 57: 1.54 -1.59 -0.27; O 111: -1.73 0.43 1.88; Ga 30: -0.75 -1.16 2.34; Ga 28: -1.59 1.61 -1.56; Ga 33: -1.27 -1.30 -2.12; O 124: 2.46 -0.54 -1.41; In 2: 2.00 0.63 2.16; O 136: 0.57 -2.74 -1.29; O 117: -1.15 2.87 -0.32; O 147: -2.55 -1.78 -0.89; O 89: -0.09 -2.78 1.70; O 100: 0.51 2.22 2.41; In 7: -3.27 -0.33 0.66; Zn 66: 3.30 0.66 -0.10; Ga 39: -1.31 2.11 2.61; O 106: 0.63 -0.46 3.53; O 122: 1.25 2.81 -2.02; O 115: -3.37 1.03 -1.08; O 118: 2.95 -2.59 0.53", "about_this_form": ["A wider search in r²SCAN has since found a lower form at this site and charge.", "Its H is bonded as at charge +1, and metals nearby trap the two further electrons. Except in Ga-rich films with no In, such forms nearly always lie over their site's form at +1 in HSE06, even with the Fermi level at the conduction edge.", "The film doesn't go back once this defect is undone, so its changes include a lasting rearrangement."], "atoms": [{"line": "O 1s of atom 143", "is": "a hydroxyl's O", "neighbours_(and_how_many_O_each_metal_has)": "Ga at 1.85 Å (4 O), Ga at 2.10 Å (5 O), In at 2.37 Å (5 O); H at 1.014 Å", "from_the_defect_Å": 1.01, "in_the_perfect_film": "Ga at 1.83 Å (5 O), Zn at 1.97 Å (4 O), In at 2.00 Å (5 O)", "moved_from_there_Å": 1.58, "initial-state_shift_in_r²SCAN_eV": 0.22, "of_which_the_change_from_the_perfect_film_eV": 0.65, "shift_with_the_hole_eV": {"r²SCAN": 0.55, "LAK": 0.6, "HSE06": 0.5}}, {"line": "In 3d of atom 2", "is": "a metal with a share of the trapped electrons", "neighbours": "O at 2.19, 2.22, 2.23, 2.37 and 2.49 Å; nearest metal Zn at 2.61 Å", "from_the_defect_Å": 3.01, "in_the_perfect_film": "O at 2.00, 2.08, 2.09, 2.10 and 2.24 Å; nearest metal Ga at 3.02 Å", "moved_from_there_Å": 0.49, "s_electrons_gained_in_r²SCAN": 0.14, "initial-state_shift_in_r²SCAN_eV": -0.36, "of_which_the_change_from_the_perfect_film_eV": 0.09, "shift_with_the_hole_eV": {"r²SCAN": -0.81, "LAK": -0.85, "HSE06": -0.93}}, {"line": "Zn 2p of atom 66", "is": "a metal with a share of the trapped electrons", "neighbours": "O at 1.90, 1.96 and 2.10 Å; nearest metal In at 2.61 Å", "from_the_defect_Å": 3.37, "in_the_perfect_film": "O at 1.85, 1.97, 1.99 and 2.07 Å; nearest metal Ga at 2.79 Å", "moved_from_there_Å": 0.53, "s_electrons_gained_in_r²SCAN": 0.08, "initial-state_shift_in_r²SCAN_eV": 0.4, "of_which_the_change_from_the_perfect_film_eV": 0.18, "shift_with_the_hole_eV": {"r²SCAN": -0.36, "LAK": -0.46, "HSE06": -0.44}}], "other_atoms_within_4_Å": {"columns": "the atom (and its neighbours), its distance from the defect in Å, its initial-state shift in r²SCAN, and the change in that from the perfect film, in eV", "rows": ["O 113 (Ga2, was Ga3) 1.55 -0.46 -0.46", "Ga 57 (4 O, was 5 O) 2.23 -0.04 -0.08", "O 111 (InGa2) 2.59 -0.34 -0.18", "Ga 30 (5 O) 2.72 -0.04 0.09", "Ga 28 (4 O) 2.75 0.15 -0.18", "Ga 33 (4 O, was 5 O) 2.79 -0.07 0.07", "O 124 (GaZn2, was Ga2Zn2) 2.89 -0.57 -0.33", "O 136 (Ga2Zn, was Ga3Zn) 3.08 0.31 -0.02", "O 117 (InGa2) 3.11 -0.07 0.04", "O 147 (In2GaZn) 3.23 -0.11 0.28", "O 89 (Ga2Zn, was Ga2) 3.26 -0.71 -0.24", "O 100 (InGa2) 3.32 -0.86 -0.15", "In 7 (6 O) 3.35 -0.13 0.19", "Ga 39 (4 O) 3.60 -0.44 0.01", "O 106 (In3Ga) 3.61 -0.34 -0.28", "O 122 (InGa2) 3.68 -0.16 0.05", "O 115 (In2Ga2) 3.69 0.74 0.11", "O 118 (Ga3) 3.96 0.91 0.57"]}, "initial-state_shifts_in_r²SCAN_of_the_cell's_101_O_other_than_a_hydroxyl's": {"mean_change_from_the_perfect_film_of_the_12_within_4_Å_eV": -0.05, "greatest_eV": {"here": 0.97, "at_the_same_sites_in_the_perfect_film": 1.22}, "number_over_+0.8_eV": {"here": 3, "at_the_same_sites_in_the_perfect_film": 3}}, "rough_addition_to_the_shifts_beside_the_defect_if_it_were_alone,_with_no_background_or_free_carriers,_as_a_point_charge_in_the_film's_calculated_static_permittivity_eV": -0.22, "mean_seconds_for_one_hole_on_16_vCPUs,_with_the_last_two_starting_from_r²SCAN's_orbitals": {"the start in PBEsol": 285, "r²SCAN": 453, "LAK": 474, "HSE06": 2982}, "run_times": ["r²SCAN ground state, with core levels and field gradients, in VASP, 2 runs (174 to 175 atoms): 732 to 881 s each on 16 vCPUs (AMD EPYC).", "single points with a core hole in r²SCAN, then LAK, then HSE06, in VASP, 3 runs (175 atoms): 3,819 to 4,590 s each on 16 vCPUs (AMD EPYC, Intel Xeon).", "LAK ground state, with core levels and field gradients, in VASP (175 atoms): 928 s on 16 vCPUs (AMD EPYC).", "HSE06 ground state, with core levels and field gradients, in VASP (175 atoms): 3,884 s on 16 vCPUs (AMD EPYC)."]}